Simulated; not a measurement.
{"formula": "Np2Pt2In", "space_group": "P4/mbm", "property": "dilute substitutional solute", "of": {"solute": "Cu"}, "method": {"name": "r²SCAN supercell, relaxed in a fixed cell and corrected for its strain", "program": "dft", "known_error": "In pure non-magnetic metals, plain r²SCAN missed 22 measured heats of solution by 0.13 eV on average and up to 0.5, 32 changes of volume by 0.6 Å³ and up to 3.8, with transition metals' the worst, and 18 bindings with a vacancy by 0.07 eV and up to 0.2, and all three heats at saturation were 0.3 to 0.7 eV too high; no compound was checked; no magnet was checked in this functional."}, "notes": ["One atom of Cu took the place of one of In in an antiferromagnetic supercell of 60 atoms that repeats every 11.0 Å, and the atoms were relaxed in the fixed cell.", "The values leave out spin–orbit coupling.", "The remaining notes are on the crystal's structure and ground state.", "A partly filled 5f shell has several states in r²SCAN, and a calculation can end in one that is up to 0.1 eV per atom above the lowest, with another gap and another ranking of the magnetic orders. In our tests, r²SCAN's volumes for metals with moments on uranium, plutonium or americium ran from 6% too small to 15% too large.", "The ground state's moments on neptunium are the spins alone, without the orbital moments that spin–orbit coupling brings. The real moments on neptunium, and their order, may be quite different, and in many such metals they vanish.", "DFT can miss strong correlation in the 5f bands of neptunium, so the real states at the Fermi level may be quite different.", "r²SCAN can give a metal moments that are too large, or that the real one lacks, and can choose the wrong order."], "caution": "The crystal's structure or ground state is in some doubt; see the notes after the results.", "structure": {"cell": {"a": 7.764, "c": 3.811}, "sites": [["Np", "4g", 0.1699, 0.6699, 0], ["Pt", "4h", 0.3676, 0.8676, 0.5], ["In", "2b", 0, 0, 0.5]], "relaxed_in": "r²SCAN", "starting_structure": "a calculated one from the Materials Project"}, "values": {"heat_of_solution_from_its_element_eV": null, "heat_of_solution_at_saturation_eV": null, "change_of_volume_Å3_per_solute_atom": null}, "ground_state": {"method": "r²SCAN", "program": "dft", "energy_above_hull_meV_per_atom": 7, "magnetic_order": "antiferromagnetic"}, "notes_on_the_results": {"notes": ["With the Cu on Np, which might be the cheapest site, the cell gave no energy. The calculation didn't finish. With the Cu on Pt, which might be the cheapest site, the cell gave no energy. The calculation didn't finish. With the Cu on In, which might be the cheapest site, the cell gave no energy. The calculation didn't finish. So the numbers below are only as calculated, and none counts as a value.", "Its heat of solution on In is 0.77 eV, counted from fcc Cu (space group Fm-3m). That is for the growth of the host that favours the solute most, with a chemical potential, counted from the element at 0 K, of −0.63 eV for In, in equilibrium with solid NpPt and solid NpPtIn (structure by analogy). None of the compounds of Cu that were calculated would form first in that growth, so the heat at saturation is the same. The higher the heat at saturation, the less dissolves.", "Relaxing moves the nearest atoms: 4 Pt by 0.06 Å inwards; 8 Np by 0.04 Å inwards. The Cu stays on the site, and as nearest neighbours has 4 Pt at 3.02 Å and 8 Np at 3.37 Å. By the cell's stress and the host's bulk modulus, each atom of Cu would shrink the crystal by 6.0 Å³, or 26% of a mean atom's volume. The Cu itself has next to no moment. The cell has a net moment of 0.41 μB.", "No site between the atoms was calculated. The cell that gave an energy was relaxed again after the Cu had been pushed 0.3 Å off its place, so that no symmetry could hold it. That gained no more than 0.02 eV. A lower form may still have been missed. Zero-point motion and the entropy of vibrations are left out.", "The remaining notes are on the crystal's structure and ground state.", "In its magnetic order, a distortion shifts atoms by up to 0.07 Å, which is averaged out in the structure that is given."]}, "run_times": {"this_property": ["Choice of a supercell: 4 s on 16 vCPUs (AMD EPYC).", "r²SCAN single point, 3 runs (20 atoms, 324 k-points, spin-polarised): 3.1 to 7.0 min each on 16 vCPUs, summing to 14 min.", "r²SCAN single point, 5 runs (60 atoms, spin-polarised): from 54 min to 2.3 h (both of those: 3×3×3 k-mesh) on 32 vCPUs (Intel Xeon), summing to 7.6 h.", "r²SCAN relaxation in a fixed cell, with its SCF unconverged, 2 runs (60 atoms, 3×3×3 k-mesh, spin-polarised): 3.5 h (5 steps) and 3.6 h (3 steps) on 16 vCPUs.", "r²SCAN relaxation in a fixed cell, out of memory (60 atoms, 3×3×3 k-mesh, spin-polarised): 4 s on 32 vCPUs (Intel Xeon).", "r²SCAN relaxation in a fixed cell, unfinished (60 atoms, 3×3×3 k-mesh, spin-polarised): 5.0 h on 16 vCPUs (Intel Xeon).", "r²SCAN relaxation in a fixed cell, 4 runs (60 atoms, 3×3×3 k-mesh, spin-polarised): from 28 min (4 steps) to 4.7 h (5 steps) on 16 vCPUs (Intel Xeon), summing to 9.1 h.", "r²SCAN single point, with its SCF unconverged, 4 runs (60 atoms, 3×3×3 k-mesh, spin-polarised): 8.8 to 16 min each on 16 vCPUs (AMD EPYC), summing to 50 min.", "r²SCAN single point, with its SCF unconverged, 3 runs (60 atoms, 108 k-points, spin-polarised): 44 min to 2.8 h each on 32 vCPUs (Intel Xeon), summing to 4.9 h.", "r²SCAN single point, out of memory, 2 runs (60 atoms, 108 k-points, spin-polarised): 6 to 7 s each on 32 vCPUs (Intel Xeon).", "Together these used 755 vCPU-hours.", "Its runs, timed or not, include those on the perfect crystal, but not any shared ones behind its elements' energies and its competing phases."]}}